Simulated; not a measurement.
{"formula": "La3IrIn", "space_group": "Cmmm", "property": "orbital make-up of the electronic states", "method": {"name": "r²SCAN, with Löwdin's projections of the states", "program": "our DFT code", "known_error": "In our tests on 61 crystals, our DFT code and VASP agreed within 0.05 eV on a centre and 1 point on a share nine times in ten, but another choice of orbitals often changes a share by 10 to 60% of itself, and typically moves a centre by 0.1 eV, or by 0.3 for an early metal's d and 0.7 for a metal's p."}, "notes": ["Our DFT code projects the states on free atoms' orbitals, made orthogonal by Löwdin's method, and our own script averages over energy, so counts and shares are approximate.", "A shell's centre is the mean energy of the middle 80% of its filled states, over all its element's atoms, and its marks are the means around their 10% and 90% points. Its count includes its share of the bonds, so a formally empty shell has one too.", "Energies are from the Fermi level, and states are counted down to −12 eV, or −17 for La 5d, In 5s and In 5p. A shell may have gaps between its marks, so its centre is a mean and needn't be a level. Weight in a distant band can pull a mark far out, and the centre too.", "Densities of states are of both spins, and are converged to about 5%, except beside narrow peaks and in dips. Those at the Fermi level are averaged over about 0.1 eV, so beside a steep edge they take in its tail.", "The rest of the states lies in shells that aren't named, such as most elements' outer s, or in no orbital, as between the atoms. Most metals' empty p shells aren't projected on, so their neighbours' counts and shares take in part of that weight.", "The d shell of La is wide enough to take in part of the neighbours' states, so its weight in the filled states and at the Fermi level can be too high.", "The f shell of La is empty in the free atom, so its count is mixed in from other states, and its weight in the filled states and at the Fermi level depends much on the projection.", "These states are calculated without spin–orbit coupling, which would split In 5p and Ir 5d."], "values": {"filled_shells": {"La 5d": {"electrons_per_atom": 2.2, "centre_eV": -1.95, "lower_mark_eV": -4.3, "upper_mark_eV": -0.3}, "La 4f": {"electrons_per_atom": 0.2, "centre_eV": -1.79, "lower_mark_eV": -3.5, "upper_mark_eV": -0.2}, "Ir 5d": {"electrons_per_atom": 7.9, "centre_eV": -2.9, "lower_mark_eV": -3.6, "upper_mark_eV": -1.8}, "In 5s": {"electrons_per_atom": 1.2, "centre_eV": -5.32, "lower_mark_eV": -6.0, "upper_mark_eV": -4.1}, "In 5p": {"electrons_per_atom": 2.1, "centre_eV": -1.34, "lower_mark_eV": -2.6, "upper_mark_eV": -0.4}}, "states_at_the_fermi_level_per_eV_per_atom": 0.61, "mean_states_per_eV_per_atom_in_ranges_from_the_fermi_level": {"−1.5 to 0 eV": 0.72, "−0.3 to 0 eV": 0.67, "0 to 0.3 eV": 0.89, "0 to 1.5 eV": 1.17}, "shares_at_the_fermi_level_percent": {"La 5d": 63, "In 5p": 10, "La 4f": 8, "Ir 5d": 5, "the rest": 14}, "states_at_the_fermi_level_per_eV_per_atom_of_its_element": {"La 5d": 0.64, "La 4f": 0.076, "Ir 5d": 0.15, "In 5s": 0.013, "In 5p": 0.31}}, "structure": {"cell": {"a": 7.696, "b": 9.127, "c": 8.749}, "sites": [["La", "4i", 0, 0.2147, 0], ["La", "8o", 0.2654, 0, 0.3123], ["Ir", "4g", 0.3075, 0, 0], ["In", "4j", 0, 0.2391, 0.5]], "relaxed_in": "r²SCAN", "starting_structure": "a calculated one from the Open Quantum Materials Database"}, "ground_state": {"method": "r²SCAN", "program": "our DFT code", "energy_above_hull_meV_per_atom": 10, "magnetic_order": "none"}, "notes_on_the_results": {"notes": ["Within 1.5 eV of the Fermi level the density of states, per eV and atom and averaged over about 0.1 eV, is highest (1.50) at +1.30 eV. Within 1.5 eV of the Fermi level it is lowest (0.53) at −0.70 eV."]}, "run_times": {"this_property": ["Our DFT code, r²SCAN single point with density of states (10 atoms, 144 k-points, 968-point k-mesh for the density of states): 38 s on 16 vCPUs (AMD EPYC)."]}}